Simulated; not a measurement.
{"formula": "Cr2GaC", "space_group": "P6_3/mmc", "property": "phonon-limited electrical resistivity", "method": {"name": "An attempt at harmonic phonons and their coupling to each spin's electrons by linear response in PBEsol, without spin–orbit coupling", "program": "dft", "known_error": "It leaves out magnons and disorder of the spins, and in our tests it gave 0.24 to 0.79 times the measured resistivities of seven magnets that are ordered at 300 K, and Fe's current a polarisation of 21%, against 77% measured in a film (arXiv:2412.20531)."}, "notes": ["It's in PBEsol since the DFT code's linear response in r²SCAN doesn't take magnets.", "The remaining notes are on the crystal's structure and ground state.", "r²SCAN can give a metal moments that are too large, or that the real one lacks, and can choose the wrong order."], "structure": {"cell": {"a": 2.963, "c": 12.474}, "sites": [["Cr", "4f", "1/3", "2/3", 0.5834], ["Ga", "2c", "1/3", "2/3", 0.25], ["C", "2a", 0, 0, 0]], "relaxed_in": "r²SCAN", "starting_structure": "a calculated one from the Materials Project"}, "values": {"resistivity_300K_microohm_cm": null}, "ground_state": {"method": "r²SCAN", "program": "dft", "energy_above_hull_meV_per_atom": 0, "magnetic_order": "antiferromagnetic"}, "notes_on_the_results": {"notes": ["No value is given. PBEsol loses its moments, so the response would be of another state than the ground state's. Either state may be the real one."]}, "run_times": {"this_property": ["PBEsol single point, 3 runs (8 atoms): from 6 s (1,156 k-points) to 16 s (1,156 k-points, spin-polarised) on 4 vCPUs (AMD EPYC), summing to 29 s.", "PBEsol relaxation (8 atoms, 507 k-points, 7 steps): 7 s on 4 vCPUs (AMD EPYC).", "Together these used 2.4 vCPU-minutes."]}}